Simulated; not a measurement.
{"formula": "V5WMn6", "space_group": "Cmmm", "property": "magnetocrystalline anisotropy and orbital moments", "method": {"name": "r²SCAN with spin–orbit coupling, in the projected form, by second variation, summed by tetrahedra, without the spins' canting", "program": "dft", "known_error": "On 20 ferromagnetic metals in our tests, given their measured structures and orders, it had the measured easy direction for 16 and the anisotropy constant within a factor of two for 10, but another order can reverse its sign. r²SCAN has no unique form for spins that can tilt. On 60 random magnets with small cells, in the DFT code but with smearing, older PAW data and coarser k-meshes, the spin–orbit part in its multicollinear form, which we trust less, differed from the projected form's by a median of 21%, and had the other sign for 6."}, "notes": ["With so heavy an element, second variation can be a third off a self-consistent result.", "The anisotropy is for 0 K, and includes the dipolar energy. We haven't tested the orbital moments against measurements.", "The remaining notes are on the crystal's structure and ground state.", "The magnetic orders were compared without spin–orbit coupling, which is strong on W, and can change which is lowest.", "r²SCAN can give a metal moments that are too large, or that the real one lacks, and can choose the wrong order.", "r²SCAN's large moments on V made several metals' volumes over 5% too large in our tests."], "structure": {"cell": {"a": 4.237, "b": 12.713, "c": 5.987}, "sites": [["V", "2a", 0, 0, 0], ["V", "4i", 0, 0.3335, 0], ["V", "4j", 0, 0.3325, 0.5], ["W", "2d", 0, 0, 0.5], ["Mn", "4l", 0, 0.5, 0.2503], ["Mn", "8n", 0, 0.1668, 0.2489]], "relaxed_in": "r²SCAN", "starting_structure": "a calculated one from the Alexandria database"}, "values": {"anisotropy_constant_MJ_per_m3": 0.48, "anisotropy_energy_meV_per_magnetic_atom": 0.044, "easy_axis": "c", "hard_axis": "b", "direction_is_clear_of_the_k_point_error": true, "spin_magnetisation_T": 0.16, "orbital_moments_μB": {"spins along c": {"V1": -0.024, "V2": -0.025, "V3": -0.037, "W": 0.006, "Mn1": 0.013, "Mn2": 0.012}, "spins along a": {"V1": -0.039, "V2": -0.023, "V3": -0.033, "W": 0.015, "Mn1": 0.008, "Mn2": 0.014}}}, "ground_state": {"method": "r²SCAN", "program": "dft", "energy_above_hull_meV_per_atom": 56, "magnetic_order": "ferrimagnetic"}, "notes_on_the_results": {"notes": ["In the calculated order, spins are opposed in all of the Mn2–V2 pairs at 2.59 Å and in all of the Mn2–V1 pairs at 2.59 Å. An element's sites are numbered as they come in the structure. The real crystal's pattern can be another.", "Spin–orbit coupling is added to the collinear state by second variation. In r²SCAN the spin moments within atomic spheres are V1 −2.00, V2 −2.02, V3 −2.01, W −0.96, Mn1 2.61, Mn2 2.69 μB. The magnetic atoms are taken to be those of V1, V2, V3, Mn1 and Mn2.", "The easiest direction is c. Spins along a cost 0.044 meV per magnetic atom more, and along b, the hardest, 0.091. The barrier between the first two is K = 0.48 MJ/m³, to within about 0.08 from the k-points and how they are summed.", "In meV per magnetic atom, the energy along a less that along c is made of +0.0295 from spin–orbit coupling in second variation with smearing, +0.0147 from removing the smearing and +0.0000 from the dipolar fields between the atoms (without a sample's shape). Half the change in each element's spin–orbit energy is V −0.0028, W +0.0126, Mn +0.0006. That splits what two elements cause together equally between them, and would add up to the first part if second order were exact. Here the shares add up to +0.0104, which is far from it, so they are at best a rough guide to which element causes the anisotropy.", "Orbital moments are means over a site's atoms, projected on orthogonalised (Löwdin) atomic orbitals, in second variation, and positive where parallel to the atom's spin.", "The anisotropy field 2|K|/M would be 7.6 T and the hardness 4.89, but no field, magnetic hardness or energy product is given as a value where μ₀M is under 0.2 T.", "The dipolar part is summed over the spin density of the run without spin–orbit coupling. It leaves out each atom's field on itself, taking an atom to be all the points that lie nearest to it.", "In its projected form, r²SCAN sees the spin density only along the direction that is being tested, so a tilt of the spins away from that direction has no exchange field. Symmetry lets the spins cant when they lie along some of these directions. The projected form leaves out the energy of that canting, which can exceed the whole anisotropy, and reverse its sign.", "The finest k-mesh has 8,100 points. The directions' energies are summed on it by tetrahedra, which have no smearing but converge more slowly with the k-mesh. The density, the spin and orbital moments and the elements' shares have a Gaussian smearing of 0.1 eV. The PAW data and the cutoff, of 528 eV, are the defaults of the DFT code."]}, "run_times": {"this_property": ["r²SCAN single point (12 atoms, 300 k-points, spin-polarised): 39 s on 8 vCPUs (Intel Xeon).", "NumPy and SciPy, dipolar sum over the spin density: 6 s on 8 vCPUs (Intel Xeon).", "r²SCAN single point with force-theorem magnetic anisotropy, continued from the converged state, 2 runs (12 atoms, 300 k-points, spin-polarised): 4.2 min (2,400-point k-mesh for the non-self-consistent bands) and 10 min (8,100-point k-mesh for the non-self-consistent bands) on 8 vCPUs (Intel Xeon).", "Together these used 2.1 vCPU-hours."]}}